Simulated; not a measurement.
{"formula": "Mg2Ag2Ga3", "space_group": "C2/m", "property": "plasma frequency and Fermi velocity", "method": {"name": "r²SCAN", "program": "The DFT code and BoltzTraP2 26.3.1", "known_error": "In our tests on 28 metals, its plasma frequencies missed the measured ones by 13% in the median and were mostly too high, most of all in the magnets Fe and FeSn, at 1.7 and 2.6 times the measured."}, "notes": ["BoltzTraP2 interpolated the bands from 3473 irreducible k-points. The sums over the Fermi surface are at 300 K, without spin–orbit coupling. The plasma frequency is Drude's, unscreened. All electrons are taken to have one mean free path λ, which isn't calculated. Correlations that make electrons heavier are left out."], "values": {"plasma_frequency_eV": 6.56, "rms_fermi_velocity_1e5_m_per_s": 10.8, "resistivity_times_mean_free_path_1e-16_ohm_m2": 13.0, "lowest_plasma_frequency_eV": 6.25, "highest_plasma_frequency_eV": 6.74, "resistivity_times_mean_free_path_along_best_axis_1e-16_ohm_m2": 12.3, "resistivity_times_mean_free_path_along_worst_axis_1e-16_ohm_m2": 14.7}, "structure": {"cell": {"a": 9.814, "b": 4.325, "c": 6.658, "beta": 114.16}, "sites": [["Mg", "4i", 0.3456, 0, 0.2204], ["Ag", "4i", 0.3631, 0, 0.7934], ["Ga", "2a", 0, 0, 0], ["Ga", "4i", 0.1107, 0, 0.4454]], "relaxed_in": "r²SCAN", "starting_structure": "a calculated one from the Alexandria database"}, "ground_state": {"method": "r²SCAN", "program": "dft", "energy_above_hull_meV_per_atom": 60, "magnetic_order": "none"}, "notes_on_the_results": {"notes": ["The plasma frequency is 6.74 eV at 12° from [10−1], 6.66 along b and 6.25 at 12° from [101], with a root mean square of 6.56. On their own k-mesh, these sums have 0.26 states per eV and atom at the Fermi level.", "The resistivity times λ is 12.3 × 10⁻¹⁶ Ω m² at 11° from [10−1], 12.4 along b and 14.7 at 12° from [101], with a harmonic mean of 13.0."]}, "run_times": {"this_property": ["r²SCAN single point with band energies, 8 runs (7 atoms, 400 k-points): from 8 s (bands at 164 k-points) to 22 s (bands at 1,737 k-points) on 16 vCPUs (AMD EPYC), summing to 2.0 min.", "BoltzTraP2, band interpolation and Boltzmann transport, 3 runs (7 atoms, 4 bands): from 7 s (164 irreducible k-points) to 13 s (1,214 irreducible k-points) on 4 vCPUs (AMD EPYC), summing to 28 s.", "BoltzTraP2, band interpolation and Boltzmann transport (7 atoms, 4 bands, 3,473 irreducible k-points): 57 s on 32 vCPUs (AMD EPYC).", "Together these used 64 vCPU-minutes."]}}